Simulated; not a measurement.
{"step": "COOH* → CO* + OH*", "face": "Ir(100)", "about": "Part of a network of reactions for the thermal atomic layer deposition of Ir on itself. The slab was cut from the crystal at rev-vdW-DF2's lattice (a = 3.859 Å), and is 7.7 Å thick, with its lowest 60% of atoms held. In rev-vdW-DF2 its surface energy is 22% above that of the lowest face that was tried, (111). In rev-vdW-DF2's tests of this slab with Cl, CO and an adatom, a finer k-mesh than the energies' moved an energy of adsorption by up to 0.009 eV (0.5%), a wider cell (where the site was the same) by 0.02 eV (0.9%), and more held layers by 0.06 eV (3.3%), where the percentages are of those energies' mean size. This face is as it was cut. A real clean Ir(100) takes on a denser, nearly hexagonal top layer, which many adsorbates undo, and which wasn't calculated.", "method": "Plane-wave PAW DFT in our DFT code. rev-vdW-DF2 made the structures and vibrations, from starts that learned potentials proposed, and r²SCAN+rVV10, optB88-vdW and RPBE are single points on those structures. optB88-vdW is close kin to rev-vdW-DF2, so their agreement shows little, and RPBE has no dispersion, so it binds large fragments too weakly. A star marks what is adsorbed. Each fragment is alone in its cell on a clean face, where a film that grows is crowded and rough. Energies are electronic, with no zero-point energy unless they say so. The slab is Ir80, with its lowest 48 atoms held, in a cell of 1.19 nm² by 25 Å, with a dipole correction. Its k-mesh is 2×2 shifted for structures and 3×3 shifted for energies, which are extrapolated from a Gaussian smearing of 0.2 eV. Each energy had a search for lower electronic states. rev-vdW-DF2's also tested for a magnet, and the other methods have spin only where it found one. Wavenumbers are with the slab held still, so by the reduced mass the stretch of a bond to one of its atoms is too low, by up to about half where that atom is much the lighter. Reactants and products are each at their lowest found, and apart, from runs that aren't among those timed here. Atoms count as bonded within 1.22 times the sum of their covalent radii plus 0.1 Å, and hollows of different stacking aren't told apart.", "search": "The learned potential PET-MAD began 18 scans and 40 guesses with the bonds half made, and refined the lowest, which it also tried at 24 other places. Another learned potential climbed from 32 copies of the lowest tops. DFT tried 1 of the lowest paths, and a lower one may exist. Moves between sites and conformers are taken to be faster than the step. One calculator jumped between all these structures, which is the likely cause of any warning on its trajectory's energy.", "known_errors": ["Against 15 barriers of small molecules on Ru, Rh, Ir and NiAl, derived from measurements (three are those of functionals that match molecular beams, one of them RPBE), the mean absolute error was 0.41 eV (46% of the mean size) in rev-vdW-DF2, 0.50 (55%) in r²SCAN+rVV10, 0.35 (39%) in optB88-vdW and 0.16 (18%) in RPBE. On average rev-vdW-DF2 put the 7 from the gas 0.56 eV (77%) too low, the 5 splittings on the surface 0.29 eV (31%) too low and the 3 recombinations 0.28 eV (22%) too high. In rev-vdW-DF2, 29 differences between them of over 0.2 eV (0.87 on average) were 58% off, and 86% had the right sign. So rev-vdW-DF2 missed our pass mark (0.2 eV and 25%, with differences under 50% off and 85% right in sign). RPBE met it. Trends between faces are barely tested. No measured case had a halogen, a precursor or a large ligand, or was on Mo or a silicide.", "A random 162 steps were searched again on PET-MAD alone, about three times as hard and from another seed. In rev-vdW-DF2 its top was over 0.1 eV lower (about 14% of a typical barrier) in 24, and that much higher in 11. Only 10 of the lower ones were converged saddles that lead to the products, and those were at most 0.5 eV lower.", "As a test of the program alone, VASP made r²SCAN+rVV10 single points on the same structures for 1099 steps of smaller fragments without spin. Its barriers differed from our DFT code's by a mean 0.004 eV (0.6% of their mean size), and by at most 0.03."], "outcome": "The top is a saddle that was converged on DFT's forces, with a negative curvature along its mode. DFT relaxations from its two sides gave the structures before and after it. Those could stop at 0.05 eV/Å, so either may be a shelf and no true minimum.", "top_above_the_reactants_eV": {"rev-vdW-DF2": 0.54, "r²SCAN+rVV10": 0.6, "optB88-vdW": 0.5, "RPBE": 0.51, "range": "0.10 eV, 19% of their mean size (0.10 eV without RPBE)"}, "reaction_energy_eV": {"rev-vdW-DF2": -0.66, "r²SCAN+rVV10": -0.76, "optB88-vdW": -0.71, "RPBE": -0.71, "range": "0.10 eV, 14% of their mean size (0.10 eV without RPBE)", "signs": "agree"}, "rates": {"about": "By transition-state theory, at kT/h over the highest in free energy of the top and the two sides, with no tunnelling, diffusion or count of equivalent paths. Where two fragments meet, a constant is per site, and is to be multiplied by both coverages. The adsorbate's atoms vibrate harmonically on a rigid slab, with imaginary modes and those under 50 cm⁻¹ raised to that, which understates the entropy of what is loosely bound.", "°C": [200, 300, 400], "forward": {"rev-vdW-DF2_zero_point_change_to_the_top_eV": -0.08, "rev-vdW-DF2_prefactor_over_the_top_at_300_°C_per_s": "1.8e+13", "log10_rate_constant_per_s": {"rev-vdW-DF2": [8.2, 9.1, 9.8], "r²SCAN+rVV10": [7.6, 8.7, 9.4], "optB88-vdW": [8.6, 9.5, 10.1], "RPBE": [8.5, 9.4, 10.1], "range": [1.0, 0.8, 0.7], "range_without_RPBE": [1.0, 0.8, 0.7]}}, "backward": {"rev-vdW-DF2_zero_point_change_to_the_top_eV": -0.02, "rev-vdW-DF2_prefactor_over_the_top_at_300_°C_per_s": "3.6e+12", "log10_rate_constant_per_s": {"rev-vdW-DF2": [0.0, 2.2, 3.7], "r²SCAN+rVV10": [-1.7, 0.8, 2.6], "optB88-vdW": [-0.2, 2.1, 3.6], "RPBE": [-0.2, 2.0, 3.6], "range": [1.7, 1.4, 1.1], "range_without_RPBE": [1.7, 1.4, 1.1]}}}, "in_rev-vdW-DF2": {"apart": {"COOH*": "O to 1 Ir; C to 1 Ir", "CO*": "C to 1 Ir", "OH*": "O to 2 Ir"}, "along_the_path": {"before": {"eV_against_the_top_on_the_structures_mesh": -0.03, "parting_C2–O3_Å": 1.47, "bonded": "C to 1 Ir; O to 1 Ir"}, "top": {"eV_against_the_top_on_the_structures_mesh": 0.0, "parting_C2–O3_Å": 1.69, "bonded": "C to 1 Ir; O to 1 Ir"}, "after": {"eV_against_the_top_on_the_structures_mesh": -0.69, "parting_C2–O3_Å": 2.97, "bonded": "C to 1 Ir; O to 1 Ir"}}, "at_the_top": {"bonds_to_the_slab_Å": {"C2–Ir(s)": [1.98], "O3–Ir(s)": [2.11]}, "own_bonds_Å": {"O1–C2": 1.18, "C2–O3": 1.69, "O3–H4": 0.98}, "bader_charge_e": -0.34, "bader_charges_e": {"O1": -1.1, "C2": 1.12, "O3": -0.92, "H4": 0.57}, "work_function_eV": {"clean": 5.81, "with_it": 5.78}, "d_band_centre_of_the_bonded_atoms_when_clean_eV": -2.02, "largest_move_of_a_slab_atom_Å": 0.11, "wavenumbers_cm-1": "263i 50 108 160 301 374 423 532 652 961 1836 3564", "structure_Å": "O1 0.00 0.00 3.08; C2 0.18 0.46 2.02; O3 0.42 2.13 2.07; H4 -0.25 2.50 2.68; Ir(s) 0.29 -0.02 0.10; Ir(s) 0.28 2.81 0.08"}}, "run_times": ["a search for a fragment's poses with the learned potential PET-MAD (84 atoms): 516 s on 16 vCPUs (AMD EPYC).", "a search for a step's saddles with the learned potential PET-MAD (84 atoms): 1,294 s on 16 vCPUs (AMD EPYC).", "rev-vdW-DF2 search for a saddle and its ends in our DFT code, with the learned potential PET-MAD choosing the steps (84 atoms): 485 s on 16 vCPUs (AMD EPYC).", "rev-vdW-DF2 relaxation of a slab in our DFT code (80 atoms): 58 s on 16 vCPUs (Intel Xeon).", "rev-vdW-DF2 single point on a slab in our DFT code, with a search for lower electronic states, 3 runs (80 to 84 atoms): 29 to 641 s each on 16 vCPUs (AMD EPYC).", "r²SCAN+rVV10 single point on a slab in our DFT code, with a search for lower electronic states, 2 runs (80 to 84 atoms): 193 to 287 s each on 16 vCPUs (AMD EPYC).", "optB88-vdW single point on a slab in our DFT code, with a search for lower electronic states, 2 runs (80 to 84 atoms): 49 to 77 s each on 16 vCPUs (AMD EPYC).", "RPBE single point on a slab in our DFT code, with a search for lower electronic states, 2 runs (80 to 84 atoms): 56 to 212 s each on 16 vCPUs (AMD EPYC, Intel Xeon).", "searches for saddles and their ends with a learned potential, and not DFT (84 atoms): 7 s on one shared H100.", "rev-vdW-DF2 force constants of an adsorbate by finite differences in our DFT code (84 atoms): 474 s on 16 vCPUs (AMD EPYC)."]}